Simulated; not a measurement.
{"formula": "Zr3Ni3PdAs4", "space_group": "Pm", "property": "relaxed structure and formation energy", "method": {"name": "r²SCAN", "program": "dft", "known_error": "On compounds other than oxides and halides in our tests, it missed measured formation enthalpies by 0.06 eV per atom and volumes by 1.6% on average. Its competing phases and elements may have used any of our builds. Put on one zero, their energies agreed within 0.13 meV per atom in nine of ten, but about one magnetic run in fifty ended in another state."}, "notes": ["A learned potential took the relaxation's first steps, and DFT finished it. No distortion of lower symmetry was looked for, except any that an order of spins or orbitals brings, so the crystal may be unstable against one.", "The hull is built from a list of measured and predicted phases of these elements, in the same method. Most of those were relaxed by a learned potential and then loosely by DFT, which in a few left the potential's cell as it was.", "In our tests the cohesive energies of 22 transition metals missed by 0.4 eV per atom on average, and a compound carries its elements' errors in proportion.", "The states at the Fermi level are averaged over about 0.1 eV.", "A label such as Zr1 counts that element's sites, in the structure's order.", "Our list of phases has no other structure of this formula, so none was compared."], "values": {"formation_energy_eV_per_atom": -0.869, "energy_above_hull_meV_per_atom": 40, "cohesive_energy_eV_per_atom": 5.11, "band_gap_eV": 0.0, "states_at_fermi_level_per_eV_per_atom": 0.17, "unenhanced_sommerfeld_coefficient_mJ_per_K2_per_mol_of_atoms": 0.4, "density_g_per_cm3": 7.79, "volume_Å3_per_atom": 16.6, "magnetic_order": "none", "dimensions_of_bonding": 3, "is_polar": true, "nearest_neighbours_Å": {"Ni–As": 2.34, "Pd–As": 2.5, "Zr–As": 2.62}, "neighbours": {"Zr1": "5 As (1 at 2.62, 2 at 2.72 and 2 at 2.80 Å), 4 Ni (1 at 2.90, 2 at 3.06 and 1 at 3.07 Å), 2 Pd at 3.00 Å and 2 Zr at 3.39 and 3.45 Å", "Zr2": "5 As (2 at 2.74 and 3 at 2.85 Å), 4 Ni (1 at 2.75, 2 at 2.87 and 1 at 3.07 Å), 2 Pd at 3.00 Å and 4 Zr (1 at 3.39, 2 at 3.40 and 1 at 3.45 Å) [1 more As at 3.68 Å]", "Zr3": "5 As (3 at 2.75 and 2 at 2.80 Å), 5 Ni (1 at 2.77, 2 at 2.80 and 2 at 3.02 Å), 1 Pd at 3.10 Å and 2 Zr at 3.40 Å [1 more As at 3.35 Å]", "Ni1": "4 As (2 at 2.34, 1 at 2.40 and 1 at 2.48 Å), 2 Ni at 2.68 Å and 4 Zr (1 at 2.75, 2 at 2.80 and 1 at 3.07 Å) [NiAs₄ tetrahedron, angles 104 to 115°]", "Ni2": "4 As (1 at 2.38, 2 at 2.42 and 1 at 2.58 Å), 2 Pd at 2.82 Å and 4 Zr (1 at 2.90, 2 at 3.02 and 1 at 3.07 Å) [NiAs₄ tetrahedron, angles 88 to 118°]", "Ni3": "4 As (2 at 2.44 and 2 at 2.47 Å), 2 Ni at 2.68 Å and 5 Zr (1 at 2.77, 2 at 2.87 and 2 at 3.06 Å) [NiAs₄ tetrahedron, angles 102 to 114°]", "Pd": "4 As (2 at 2.50, 1 at 2.58 and 1 at 2.63 Å), 2 Ni at 2.82 Å and 5 Zr (4 at 3.00 and 1 at 3.10 Å) [PdAs₄ tetrahedron, angles 94 to 120°]", "As1": "2 Ni at 2.40 and 2.58 Å, 2 Pd at 2.50 Å and 3 Zr (2 at 2.75 and 1 at 2.85 Å)", "As2": "4 Ni (1 at 2.38, 2 at 2.47 and 1 at 2.48 Å) and 3 Zr (1 at 2.62 and 2 at 2.80 Å)", "As3": "3 Ni (2 at 2.34 and 1 at 2.44 Å), 1 Pd at 2.63 Å and 4 Zr (2 at 2.72 and 2 at 2.85 Å)", "As4": "3 Ni (2 at 2.42 and 1 at 2.44 Å), 1 Pd at 2.58 Å and 5 Zr (2 at 2.74, 1 at 2.75 and 2 at 2.80 Å)"}, "shortest_distances_of_other_pairs_Å": {"Pd–Pd": 3.86}, "lowest_mixture_of_other_formulas": [{"formula": "Zr2Ni3As3", "space_group": "Pnma", "share_of_atoms": 0.661, "formation_energy_eV_per_atom": -0.861, "structure_is_from": "OQMD"}, {"formula": "Zr3Pd4As4", "space_group": "Pm", "share_of_atoms": 0.182, "formation_energy_eV_per_atom": -0.934, "structure_is_from": "OQMD"}, {"formula": "Zr2NiAs2", "space_group": "P6_3/mmc", "share_of_atoms": 0.124, "formation_energy_eV_per_atom": -1.142, "structure_is_from": "the Materials Project"}, {"formula": "ZrPd3", "space_group": "P6_3/mmc", "share_of_atoms": 0.033, "formation_energy_eV_per_atom": -0.847, "structure_is_from": "the Materials Project"}], "energy_above_that_mixture_meV_per_atom": 40}, "structure": {"cell": {"a": 6.512, "b": 3.856, "c": 7.273, "beta": 91.4}, "sites": [["Zr", "1a", 0, 0, 0], ["Zr", "1a", 0.4913, 0, 0.8556], ["Zr", "1b", 0.5471, 0.5, 0.4754], ["Ni", "1a", 0.4059, 0, 0.2243], ["Ni", "1a", 0.873, 0, 0.6152], ["Ni", "1b", 0.6588, 0.5, 0.1108], ["Pd", "1b", 0.1672, 0.5, 0.7247], ["As", "1a", 0.2523, 0, 0.5216], ["As", "1a", 0.7807, 0, 0.2965], ["As", "1b", 0.2847, 0.5, 0.0739], ["As", "1b", 0.7805, 0.5, 0.796]], "relaxed_in": "r²SCAN", "before_relaxation": {"source": "a calculated one from the Open Quantum Materials Database", "space_group": "Pm", "cell": {"a": 6.521, "b": 3.874, "c": 7.366, "beta": 91.07}, "sites": [["Zr", "1a", 0, 0, 0], ["Zr", "1a", 0.4908, 0, 0.8609], ["Zr", "1b", 0.5525, 0.5, 0.4809], ["Ni", "1a", 0.4071, 0, 0.2306], ["Ni", "1a", 0.8774, 0, 0.6161], ["Ni", "1b", 0.6592, 0.5, 0.1156], ["Pd", "1b", 0.1688, 0.5, 0.7278], ["As", "1a", 0.2557, 0, 0.5271], ["As", "1a", 0.7869, 0, 0.2996], ["As", "1b", 0.2825, 0.5, 0.081], ["As", "1b", 0.7809, 0.5, 0.8001]]}}, "notes_on_the_results": {"notes": ["Through its 5 As, Zr1 shares edges with 4 Zr, 4 Ni and 2 Pd, and corners with 8 Zr (Zr–As–Zr 134 to 138°) and 8 Ni. Through its 5 As, Zr2 shares edges with 6 Zr, 4 Ni and 2 Pd, and corners with 4 Zr (Zr–As–Zr 134 to 138°), 6 Ni and 2 Pd. Through its 5 As, Zr3 shares edges with 4 Zr, 5 Ni and 1 Pd, and corners with 4 Zr (Zr–As–Zr 134 to 135°), 5 Ni and 3 Pd. Through its 4 As, Ni1 shares edges with 4 Zr and 2 Ni, and corners with 6 Zr, 4 Ni (Ni–As–Ni 111 to 131°) and 4 Pd. Through its 4 As, Ni2 shares edges with 4 Zr and 2 Pd, and corners with 8 Zr and 8 Ni (Ni–As–Ni 106 to 131°). Through its 4 As, Ni3 shares edges with 5 Zr and 2 Ni, and corners with 5 Zr, 6 Ni (Ni–As–Ni 102 to 127°) and 2 Pd. Through its 4 As, Pd shares edges with 5 Zr and 2 Ni, and corners with 5 Zr, 6 Ni and 2 Pd (Pd–As–Pd 101°).", "The formation energy is relative to ω-Zr (lower in r²SCAN than its usual form), ferromagnetic fcc Ni, fcc Pd (ferromagnetic in r²SCAN, unlike the real metal; the moments lower that metal by about 10 meV per Pd atom) and black As (not its usual form).", "No lower state came from starting with parallel spins.", "It has no gap, as the valence and conduction bands overlap, by at least 0.33 eV."]}, "run_times": {"relaxation_and_ground_state": ["The learned potential PET-OMat, first guess at the structure, which DFT may not use (11 atoms): 12 s on 4 vCPUs (AMD EPYC).", "r²SCAN single point, 2 runs (11 atoms): 25 s (192 k-points, light settings) and 30 s (48 k-points, spin-polarised) on 4 vCPUs (AMD EPYC).", "r²SCAN single point, 3 runs (11 atoms): from 16 s (192 k-points, spin-polarised, light settings) to 23 s (480 k-points) on 16 vCPUs (AMD EPYC), summing to 62 s.", "r²SCAN relaxation (11 atoms, 210 k-points, 5 steps): 27 s on 16 vCPUs (AMD EPYC).", "r²SCAN single point with band energies, 3 runs (11 atoms, 240 k-points): from 16 s (bands at 24 k-points) to 89 s (bands at 1,118 k-points) on 16 vCPUs (AMD EPYC), summing to 2.4 min.", "r²SCAN single point with band energies (11 atoms, 240 k-points, bands at 11 k-points): 42 s on 4 vCPUs (AMD EPYC).", "Together these used 70 vCPU-minutes."]}}